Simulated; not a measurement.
{"material": "amorphous Ga₅₃Sn₃₄Si₁₃ oxide", "family": "amorphous oxide semiconductors", "design": {"base": "Ga", "second": "Si", "second_percent": 13, "third": "Sn", "third_percent": 34, "fourth": null, "fourth_percent": 0}, "nominal_atomic_percent": {"Ga": 19.38, "O": 63.44, "Si": 4.75, "Sn": 12.43}, "method": "One cell of this glass, which learned potentials quenched from the melt and DFT then relaxed. One cell's values scatter about the glass's. Springs kept the hot anions from pairing. So fast a quench leaves more disorder than a real glass has, and the composition may really crystallise or unmix. VASP then calculated the cells in r²SCAN+rVV10 at one k-point, without spin. A cell counts as relaxed if no force is over 0.15 eV/Å. A learned potential proposes how the ions follow a strain or a field, and directions in which it slides are pinned. That can leave one cell's modulus a fifth too high. The moduli are Voigt's averages, an upper bound. Neighbours are counted within 1.32 times the cation's usual distance to its three nearest anions, and their means are over the cations. The mean bond length averages each kind of bond's median. The formation energy is from the elements' crystals and molecules, whose runs had their own cutoff and k-meshes, with no correction. The electrons' responses are plain r²SCAN's. The spectrum is of independent electrons on a finer mesh, with the empty bands raised by HSE06's shift. Tauc's line is fitted where α is 30,000 to 200,000 per cm, and no gap is given where it ends well below the cells' lowest transitions. The index is at 633 nm, from ε∞ in a finite field, with that spectrum's dispersion.", "check_against_measurements": {"summary": "Against measurements on dense films and bulk glasses of oxides and oxynitrides, this method's mean error, and its root-mean-square error in a change, were: density 1% low and 5% (45 cases); Young's modulus 18% low and 21% (29 cases); index 1% high and 3% (34 cases); dielectric constant κ 3% low and 37% (76 cases); Tauc gap 13% low and 23% (31 cases, and 1 with no value). Over amorphous materials of all sorts, they were 1% high and 2% for 50 bond lengths, and 1% high and 13% for 53 coordination numbers. No formation energy or thermal conductivity was compared.", "properties": {"density": {"bar": "met", "least_change_taken_as_resolved": "12%"}, "Young's modulus": {"bar": "missed, with an error in a change of 21% (23% among films), against a bar of 11% and 64% for predicting no change", "least_change_taken_as_resolved": "26%"}, "refractive index": {"bar": "missed, with an error in a change of 4.1% among films, against a bar of 3.5% and 19% for predicting no change", "least_change_taken_as_resolved": "7%"}, "dielectric constant κ": {"bar": "missed, with an error in a change of 37% (45% among films), against a bar of 15% and 90% for predicting no change", "least_change_taken_as_resolved": "57%"}, "mean bond length": {"bar": "missed, with an error in a change of 2.7% among films, against a bar of 2% and 22% for predicting no change", "least_change_taken_as_resolved": "4%"}, "mean coordination number": {"bar": "missed, with an error in a change of 13% (15% among films), against a bar of 10% and 69% for predicting no change", "least_change_taken_as_resolved": "17%"}}}, "atoms_in_the_cell": {"Ga": 20, "O": 66, "Si": 5, "Sn": 13}, "density_g_per_cm3": 5.482, "youngs_modulus_gpa": 111.874, "mean_coordination": 5.053, "mean_bond_length_angstrom": 1.947, "formation_energy_ev_per_atom": -2.004, "static_dielectric_constant": 12.145, "refractive_index": 1.928, "bulk_modulus_gpa": 108.69, "shear_modulus_gpa": 42.107, "electronic_dielectric_constant": 3.591, "hse06_gap_between_levels_at_gamma_ev": 2.923, "failures": [], "structure_from_the_learned_potential": {"cubic_cell_side_angstrom": 10.788, "positions_angstrom": {"Ga": [[2.222, 4.503, 2.749], [9.118, 3.43, 6.606], [7.089, 7.075, 2.148], [1.996, 0.086, 5.117], [3.597, 7.73, 8.942], [8.399, 0.45, 6.646], [8.722, 9.299, 8.93], [0.123, 2.66, 4.32], [5.315, 5.369, 10.445], [1.859, 2.148, 0.112], [2.49, 7.557, 4.175], [5.932, 9.888, 8.828], [9.41, 6.66, 10.231], [9.523, 8.738, 1.571], [2.891, 10.011, 2.22], [7.934, 1.877, 3.994], [5.955, 1.919, 7.198], [1.101, 3.751, 7.446], [0.964, 8.542, 9.44], [4.118, 4.818, 7.482]], "O": [[3.819, 4.978, 9.317], [0.817, 5.516, 7.976], [9.007, 5.218, 3.202], [4.892, 0.519, 7.958], [7.413, 9.966, 7.657], [6.165, 1.271, 0.461], [7.114, 3.661, 3.653], [7.359, 9.694, 10.138], [1.55, 3.36, 9.298], [7.274, 7.558, 6.383], [4.654, 10.527, 2.413], [7.82, 2.158, 7.565], [9.183, 2.073, 5.354], [6.063, 8.51, 1.473], [7.95, 4.81, 5.803], [5.96, 5.671, 1.437], [10.656, 2.368, 7.488], [0.224, 2.28, 0.977], [2.586, 9.352, 9.226], [2.015, 3.073, 4.064], [0.316, 9.336, 2.218], [6.067, 9.266, 4.91], [8.892, 4.513, 8.139], [5.923, 2.651, 9.124], [4.918, 8.591, 7.887], [3.584, 1.634, 10.091], [6.637, 1.188, 5.532], [0.325, 4.206, 2.921], [2.0, 7.081, 10.043], [9.472, 2.183, 2.887], [10.52, 5.273, 0.013], [9.776, 10.735, 8.132], [7.113, 0.518, 3.067], [0.61, 8.113, 7.697], [9.009, 10.547, 1.228], [9.406, 1.989, 9.772], [8.563, 7.304, 8.73], [3.307, 8.42, 1.411], [8.128, 8.56, 2.907], [3.009, 6.807, 7.442], [4.764, 7.222, 10.338], [4.093, 7.099, 4.752], [4.972, 3.539, 0.542], [2.336, 4.063, 0.943], [8.021, 3.75, 0.631], [2.712, 3.944, 6.592], [3.709, 0.911, 5.18], [1.951, 0.605, 1.451], [5.083, 3.369, 6.484], [10.132, 8.569, 10.244], [9.067, 10.22, 5.304], [1.779, 0.263, 6.905], [3.96, 4.646, 3.512], [10.719, 4.156, 5.6], [1.592, 6.334, 3.094], [0.639, 0.853, 4.096], [5.509, 5.962, 7.095], [4.959, 2.285, 3.448], [6.827, 5.156, 9.4], [1.099, 0.874, 9.477], [8.629, 7.138, 1.015], [6.77, 6.343, 3.879], [2.437, 9.42, 4.018], [9.515, 7.114, 5.045], [1.33, 6.758, 5.537], [4.816, 9.799, 10.39]], "Si": [[1.385, 6.827, 7.157], [5.112, 2.152, 10.46], [10.454, 1.304, 8.755], [7.733, 5.106, 4.213], [4.678, 8.521, 0.585]], "Sn": [[5.28, 7.781, 6.081], [1.757, 5.138, 10.098], [10.731, 5.825, 4.27], [8.168, 8.573, 4.884], [6.946, 10.431, 1.24], [7.506, 5.963, 7.597], [9.774, 3.798, 1.486], [3.761, 3.0, 4.959], [10.758, 0.55, 2.125], [7.899, 3.272, 9.472], [5.497, 3.952, 2.44], [2.918, 0.37, 8.491], [5.382, 0.272, 4.154]]}}, "structure_relaxed_by_dft": {"cubic_cell_side_angstrom": 10.779, "positions_angstrom": {"Ga": [[2.214, 4.496, 2.752], [9.112, 3.432, 6.613], [7.087, 7.079, 2.156], [1.988, 0.094, 5.123], [3.602, 7.71, 8.937], [8.405, 0.461, 6.635], [8.716, 9.279, 8.901], [0.111, 2.649, 4.322], [5.316, 5.375, 10.445], [1.866, 2.156, 0.135], [2.486, 7.532, 4.177], [5.919, 9.879, 8.815], [9.405, 6.635, 10.22], [9.553, 8.714, 1.554], [2.814, 9.97, 2.222], [7.904, 1.86, 4.002], [5.944, 1.912, 7.178], [1.097, 3.737, 7.434], [0.97, 8.536, 9.434], [4.115, 4.823, 7.471]], "O": [[3.816, 4.978, 9.315], [0.811, 5.502, 7.988], [8.986, 5.223, 3.214], [4.878, 0.521, 7.948], [7.401, 9.972, 7.634], [6.193, 1.276, 0.446], [7.091, 3.662, 3.664], [7.359, 9.662, 10.122], [1.563, 3.338, 9.286], [7.298, 7.56, 6.381], [4.582, 10.506, 2.416], [7.809, 2.162, 7.549], [9.178, 2.078, 5.348], [6.057, 8.523, 1.488], [7.959, 4.823, 5.808], [5.953, 5.673, 1.457], [10.631, 2.362, 7.497], [0.203, 2.299, 0.963], [2.596, 9.344, 9.198], [2.017, 3.045, 4.053], [0.366, 9.344, 2.184], [6.071, 9.254, 4.888], [8.894, 4.515, 8.155], [5.905, 2.658, 9.103], [4.916, 8.578, 7.865], [3.585, 1.63, 10.095], [6.625, 1.187, 5.503], [0.314, 4.197, 2.935], [2.001, 7.067, 10.036], [9.437, 2.181, 2.875], [10.519, 5.25, 0.025], [9.772, 10.717, 8.122], [7.09, 0.505, 3.041], [0.623, 8.105, 7.682], [9.027, 10.536, 1.212], [9.369, 1.973, 9.769], [8.572, 7.299, 8.711], [3.287, 8.388, 1.408], [8.152, 8.562, 2.893], [3.015, 6.767, 7.436], [4.779, 7.229, 10.337], [4.107, 7.094, 4.737], [4.974, 3.538, 0.541], [2.338, 4.05, 0.945], [7.997, 3.746, 0.642], [2.712, 3.928, 6.582], [3.709, 0.909, 5.19], [1.947, 0.634, 1.453], [5.094, 3.381, 6.46], [10.126, 8.552, 10.249], [9.057, 10.243, 5.264], [1.77, 0.336, 6.911], [3.956, 4.655, 3.522], [10.71, 4.16, 5.612], [1.575, 6.335, 3.074], [0.627, 0.841, 4.083], [5.524, 5.957, 7.084], [4.94, 2.278, 3.423], [6.827, 5.16, 9.394], [1.084, 0.859, 9.494], [8.629, 7.104, 1.02], [6.763, 6.362, 3.902], [2.409, 9.395, 4.047], [9.563, 7.173, 5.022], [1.344, 6.697, 5.538], [4.812, 9.805, 10.389]], "Si": [[1.387, 6.803, 7.155], [5.114, 2.149, 10.45], [10.439, 1.297, 8.764], [7.708, 5.104, 4.221], [4.669, 8.529, 0.601]], "Sn": [[5.304, 7.768, 6.065], [1.759, 5.121, 10.086], [10.714, 5.815, 4.273], [8.172, 8.582, 4.873], [6.972, 10.418, 1.216], [7.509, 5.964, 7.595], [9.749, 3.799, 1.495], [3.76, 2.994, 4.952], [10.74, 0.57, 2.106], [7.878, 3.268, 9.47], [5.482, 3.95, 2.438], [2.907, 0.386, 8.5], [5.358, 0.256, 4.128]]}}, "run_times": ["melt and quench on the learned potential PET-MAD-S 1.6 (with VASP's single points, to correct its pressure), 6 runs (101 to 104 atoms): 2,836 to 6,854 s each on 16 vCPUs (AMD EPYC, Intel Xeon).", "r²SCAN+rVV10 relaxation in VASP, 6 runs (101 to 104 atoms): 757 to 2,087 s each on 16 vCPUs (AMD EPYC, Intel Xeon).", "r²SCAN response to a field in VASP, 4 runs (101 to 104 atoms): 1,706 to 2,991 s each on 16 vCPUs (AMD EPYC).", "r²SCAN+rVV10 force constants in VASP, 4 runs (101 to 104 atoms): 1,046 to 2,015 s each on 16 vCPUs (AMD EPYC, Intel Xeon).", "r²SCAN+rVV10 elastic constants in VASP, 6 runs (101 to 104 atoms): 1,858 to 4,086 s each on 16 vCPUs (AMD EPYC, Intel Xeon).", "HSE06 levels in VASP, 4 runs (101 to 104 atoms): 159 to 361 s each on 16 vCPUs (AMD EPYC, Intel Xeon).", "r²SCAN optical spectrum in VASP, 4 runs (101 to 104 atoms): 1,200 to 2,372 s each on 16 vCPUs (AMD EPYC, Intel Xeon)."]}